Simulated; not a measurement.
{"formula": "BaGeOF4", "space_group": "Pbcm", "property": "large polarons", "method": {"name": "r²SCAN, by Fröhlich's model and Feynman's solution of it, from the band masses, the Born charges and the vibrations at Γ", "program": "dft", "known_error": "In our tests on six simple semiconductors and halides, the electrons' coupling lay within 20% of the value that follows from measurements in five (listed by Devreese, arXiv:cond-mat/0004497) and was half of it in CuCl (whose measured phonon we took from memory), and holes, edges of d or f bands and compounds of Pb, Bi or Po weren't tested."}, "notes": ["Masses are in electron masses, at the polar phonons' energy from each band edge, and α is the Fröhlich coupling. The model leaves out short-range forces, which can trap a carrier whatever its α.", "The remaining notes are on the crystal's structure and ground state.", "The gap of a halide in r²SCAN is typically 25 to 35% too narrow, by our tests."], "caution": "Some of these results are doubtful; see the notes after them.", "values": {"electron_frohlich_coupling": 4.15, "electron_polaron_binding_meV": 183, "electron_polaron_mass_m_e": 1.6, "hole_frohlich_coupling": 11.6, "hole_polaron_binding_meV": null, "hole_polaron_mass_m_e": null, "mean_longitudinal_polar_phonon_meV": 41}, "structure": {"cell": {"a": 5.304, "b": 13.34, "c": 5.34}, "sites": [["Ba", "4d", 0.2362, 0.1008, 0.25], ["Ge", "4d", 0.1994, 0.8234, 0.25], ["O", "4c", 0.941, 0.25, 0], ["F", "4d", 0.0809, 0.4093, 0.25], ["F", "4d", 0.4902, 0.2689, 0.25], ["F", "8e", 0.321, 0.5837, 0.517]], "relaxed_in": "r²SCAN", "starting_structure": "a guess, made by putting other elements into another crystal's structure, and relaxing or resizing it with learned potentials"}, "ground_state": {"method": "r²SCAN", "program": "dft", "energy_above_hull_meV_per_atom": 0, "magnetic_order": "none"}, "notes_on_the_results": {"notes": ["ε∞ is 2.55 and ε₀ is 9.62, and 1/ε∞ − 1/ε₀, as a mean over directions, is 0.288. The longitudinal polar modes that screen most lie between 16 and 91 meV. One mean stands for them only roughly.", "Electrons, at Γ: the conductivity mass is 0.56, and α uses ⟨√m⟩² = 0.57. Summed over the polar modes, α is 4.15, and with a mean phonon of 41 meV the length √(ħ/2mω) is 12.7 Å. The polaron is bound by 183 meV, and its mass is 1.6.", "Holes, at Γ: the conductivity mass is 2.0, and α uses ⟨√m⟩² = 4.6, over 2 bands. Summed over the polar modes, α is 11.56, and with a mean phonon of 42 meV the length √(ħ/2mω) is 4.4 Å. The polaron is bound by 714 meV, and its mass is 8500. With the band's anisotropy, the coupling is taken to add to the polaron's mass as α = 22.17 would in a round band. The bands' mixing, which is left out, would make the polaron heavier. By direction and band, the masses run from about 0.65 to 92 or more, so one mass stands for them only roughly. The polaron's binding and mass count as no value, since so strongly coupled a carrier may well trap itself and hop, which a large polaron's model doesn't describe."]}, "run_times": {"this_property": ["r²SCAN DFPT Γ-point phonons, permittivity and Born charges with their ground state (28 atoms, 36 k-points, further k-points of its own for the field's response): 82 s on 16 vCPUs (Intel Xeon).", "r²SCAN single point with band energies (28 atoms, 36 k-points, bands at 56 k-points): 8 s on 16 vCPUs (AMD EPYC).", "r²SCAN single point with band energies, 2 runs (28 atoms, 36 k-points, bands at 7 k-points): 20 to 39 s each on 4 vCPUs (Intel Xeon).", "Together these used 28 vCPU-minutes."]}}